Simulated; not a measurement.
{"formula": "Cr3B2", "space_group": "P4/mbm", "property": "surface energy and work function", "of": {"face": "(1 1 0)", "terminations": ["Cr, with 2 Cr at 0.57 Å beneath it as cut", "B, with Cr2B2 at 0.90 Å beneath it as cut"], "pattern": "2 of 2 that end so"}, "method": {"name": "r²SCAN on a slab", "program": "dft", "known_error": "In our r²SCAN tests on four faces of Fe and Ni, work functions were 0.25 to 1.0 eV too low, and Fe's mean surface energy matched measurement; other magnets' are untested."}, "notes": ["The slab was started in the crystal's magnetic order, and no other was tried at the face.", "The surface stress is rough: in our test on one face of a metal, it went from 0.8 to 1.9 N/m with the mesh and the thickness.", "The moments are sizes, for each element's outermost atoms, however deep those lie. Each is within a sphere whose radius is about 0.4 of its atom's shortest bond, so a change in that bond at the face changes the value by that alone.", "The cut breaks 44.2 Cr–B (2.18 to 2.24 Å) and 39.8 Cr–Cr (2.51 to 2.91 Å) bonds per nm², for the two new faces together.", "The slab's two sides differ, so its energy and stress are their means, and any pair of numbers is in the order of the terminations.", "The slab is bare and stoichiometric. A learned potential (PET-OMat) chose its cut and starting positions, from which r²SCAN relaxed it, with its middle held. A reconstruction may have been missed, and no other thickness was tried.", "The remaining notes are on the crystal's structure and ground state.", "r²SCAN puts the magnetic metals Cr, Fe and Co too low in energy beside many of their compounds, so one that has been made can seem unstable, most of all where that element is among its competing phases.", "r²SCAN can give a metal moments that are too large, or that the real one lacks, and can choose the wrong order."], "caution": "Some of these results are doubtful; see the notes after them.", "values": {"mean_surface_energy_J_per_m2": 3.31, "work_function_eV": [4.97, 5.33], "mean_tensile_surface_stress_averaged_over_directions_N_per_m": 2.3, "outer_atoms_move_out_from_slab_middle_A": [{"Cr": 0.02}, {"B": -0.16}], "moment_within_spheres_of_topmost_atoms_μB": [{"Cr": 2.55}, {"Cr": 0.84}], "their_moment_within_spheres_in_the_crystal_μB": [{"Cr": 0.59}, {"Cr": 0.18}]}, "structure": {"cell": {"a": 5.561, "c": 2.874}, "sites": [["Cr", "2a", 0, 0, 0], ["Cr", "4h", 0.1766, 0.6766, 0.5], ["B", "4g", 0.3853, 0.8853, 0]], "relaxed_in": "r²SCAN", "starting_structure": "a calculated one, made by putting other elements into a structure from the Materials Project or the Crystallography Open Database and relaxing it with the learned potential PET-OMat", "slab": {"atoms": 40, "thickness_A": 15.7, "surface_cell": {"a": 2.87, "b": 7.86, "gamma": 90.0}}}, "ground_state": {"method": "r²SCAN", "program": "dft", "energy_above_hull_meV_per_atom": 34, "magnetic_order": "ferrimagnetic"}, "notes_on_the_results": {"notes": ["Another cut of this face, which the learned potential puts about as low or lower, wasn't calculated to the end or failed a check.", "The remaining notes are on the crystal's structure and ground state.", "In its magnetic order, a distortion shifts atoms by up to 0.01 Å, which is averaged out in the structure that is given."]}, "run_times": {"this_property": ["The learned potential PET-OMat, first guess at the structure, which DFT may not use (20 atoms): 7 s on 4 vCPUs (Intel Xeon).", "The learned potential PET-OMat, screening and relaxations of candidate slabs, 4 runs: from 90 s (at most 96 atoms, 1 face) to 3.1 min (at most 145 atoms, 6 faces) on 16 vCPUs, summing to 7.9 min.", "r²SCAN relaxation in a fixed cell, 5 runs (spin-polarised, cell with vacuum): from 87 s (40 atoms, 65 k-points, 5 steps) to 8.8 min (120 atoms, 16 k-points, 6 steps) on 16 vCPUs (AMD EPYC), summing to 18 min.", "r²SCAN single point, 8 runs (spin-polarised): from 48 s (20 atoms, 1,197 k-points) to 7.8 min (120 atoms, 36 k-points, cell with vacuum) on 16 vCPUs (AMD EPYC), summing to 20 min.", "Together these used 12 vCPU-hours.", "These runs were for 5 cuts of its faces together."]}}